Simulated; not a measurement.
{"formula": "Ra2YNbO6", "space_group": "Fm-3m", "property": "electric field gradients and quadrupole couplings", "method": {"name": "r²SCAN", "program": "dft", "known_error": "In our tests on 74 crystals, 83 quadrupole couplings of various elements lay typically 10% from the measured ones, and within 25% four times in five, though small ones can be far off."}, "notes": ["The gradients are for atoms at rest. Vzz is the tensor's principal value of largest size. A coupling is the size of eQVzz/h, for the isotope's tabulated quadrupole moment Q (Stone, IAEA, INDC(NDS)-0833, 2021).", "The values leave out spin–orbit coupling.", "The remaining notes are on the crystal's structure and ground state.", "Nearly all the compounds of Ra from which the hull is built are copies of like elements' compounds, so a missing competing phase is likelier than usual.", "In a wide-gap oxide of Ti, V, Nb, Ta, Mo or W, the gap in r²SCAN is typically 0 to 15% below the measured edge of absorption, by our tests."], "values": {"sites": {"Ra": {"Vzz_1e21_V_per_m2": 0.0}, "Y": {"Vzz_1e21_V_per_m2": 0.0}, "Nb": {"Vzz_1e21_V_per_m2": 0.0}, "O": {"Vzz_1e21_V_per_m2": -0.43, "asymmetry": 0.0, "Vzz_axis": "along ⟨100⟩ (towards a neighbouring Nb)", "isotope": "17O", "quadrupole_coupling_size_MHz": 0.264, "highest_NQR_line_MHz": 0.079}}}, "structure": {"cell": {"a": 8.541}, "sites": [["Ra", "8c", 0.25, 0.25, 0.25], ["Y", "4a", 0, 0, 0], ["Nb", "4b", 0.5, 0.5, 0.5], ["O", "24e", 0.2649, 0, 0]], "relaxed_in": "r²SCAN", "starting_structure": "a guess, made by putting other elements into another crystal's structure, with its cell estimated from like compounds, by learned potentials and a fit to DFT's volumes"}, "ground_state": {"method": "r²SCAN", "program": "dft", "energy_above_hull_meV_per_atom": 0, "magnetic_order": "none"}, "notes_on_the_results": {"notes": ["Among the atoms of O, Vzz lies along 3 different directions.", "By Löwdin's projections, O's p orbital along the axis of Vzz holds 1.65 electrons, and the two across it 1.66 each on average. These counts move charge from anions to cations, so they compare only between sites with like neighbours, and to about 0.03 electron. In our tests an imbalance of under 0.2 electron followed the gradient poorly."]}, "run_times": {"this_property": ["r²SCAN single point with electric field gradients (10 atoms, 6×6×6 k-mesh): 9 s on 4 vCPUs (Intel Xeon).", "r²SCAN single point (10 atoms, 6×6×6 k-mesh): 14 s on 4 vCPUs (Intel Xeon).", "Together these used 92 vCPU-seconds."]}}